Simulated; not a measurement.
{"formula": "SrMg2Ga2N4", "space_group": "Cm", "property": "Seebeck coefficient against doping and temperature", "of": {"carriers": "holes"}, "method": {"name": "Boltzmann equation at a constant relaxation time, on HSE06's bands with spin–orbit coupling, as our own script fitted them to its levels and r²SCAN's", "program": "The DFT code and BoltzTraP2 26.3.1", "known_error": "In our only tests with gaps over 1 eV in r²SCAN, on three oxides and TiCoSb, whose gaps reach 2.2 eV, it fell short of all 14 measured coefficients, typically by a third."}, "notes": ["BoltzTraP2 interpolated the bands from 320 k-points that symmetry leaves distinct, and misses further points near the edges by about 2 meV.", "Each mass is that of one parabolic band with as many holes and the same conductivity or Seebeck coefficient.", "The values without an axis are for grains of all orientations side by side. In so low a symmetry the axes are the conductivity's principal ones, which are found anew at each doping and temperature.", "While one sign of carrier conducts, the coefficient depends on how the relaxation time changes with energy, and not on its length. The second set of values has scattering in proportion to the density of states, which in doped crystals missed measurements by more, nearly always falling short, and sometimes had the wrong sign.", "Doping only moves the Fermi level in the static crystal's bands, which is crude at 10²¹ per cm³. Phonon drag and polarons are left out, and whether the crystal can be so doped or so heated isn't calculated.", "The remaining notes are on the crystal's structure and ground state.", "The gap in r²SCAN is typically 20 to 30% too narrow, by our tests."], "caution": "Some of these results are doubtful; see the notes after them.", "values": {"net_doping_per_cm3": [1e+18, 1e+19, 1e+20, 1e+21], "seebeck_coefficient_microvolt_per_K": {"300 K": [717, 519, 326, 149], "600 K": [806, 607, 410, 216], "900 K": [850, 652, 454, 258]}, "seebeck_coefficient_with_scattering_by_density_of_states_microvolt_per_K": {"300 K": [601, 405, 227, 110], "600 K": [741, 543, 348, 170], "900 K": [798, 600, 403, 212]}, "seebeck_coefficient_by_axis_microvolt_per_K": {"best conducting": {"300 K": [714, 515, 318, 134], "600 K": [789, 591, 393, 199], "900 K": [832, 634, 477, 281]}, "second": {"300 K": [699, 502, 316, 155], "600 K": [823, 625, 428, 238], "900 K": [873, 675, 436, 240]}, "third": {"300 K": [743, 545, 348, 164], "600 K": [808, 609, 411, 213], "900 K": [844, 646, 447, 249]}}, "conductivity_over_relaxation_time_1e18_per_ohm_m_s": {"300 K": [0.012, 0.12, 1.2, 12], "600 K": [0.011, 0.12, 1.1, 11], "900 K": [0.011, 0.11, 1.1, 11]}, "conductivity_over_relaxation_time_by_axis_1e18_per_ohm_m_s": {"best conducting": {"300 K": [0.015, 0.15, 1.5, 14], "600 K": [0.013, 0.13, 1.3, 13], "900 K": [0.011, 0.11, 1.1, 11]}, "second": {"300 K": [0.011, 0.11, 1.1, 11], "600 K": [0.011, 0.11, 1.1, 11], "900 K": [0.011, 0.11, 1.1, 11]}, "third": {"300 K": [0.0095, 0.095, 0.97, 10], "600 K": [0.01, 0.1, 1.0, 10], "900 K": [0.0094, 0.094, 0.94, 9.2]}}, "fermi_level_below_the_valence_band_top_eV": {"300 K": [-0.13, -0.07, -0.01, 0.07], "600 K": [-0.34, -0.22, -0.1, 0.03], "900 K": [-0.57, -0.39, -0.21, -0.02]}, "conductivity_mass_in_electron_masses": {"300 K": [2.4, 2.4, 2.4, 2.4], "600 K": [2.5, 2.5, 2.5, 2.5], "900 K": [2.6, 2.6, 2.6, 2.7]}, "seebeck_mass_in_electron_masses": {"300 K": [5.6, 5.7, 5.8, 6.0], "600 K": [5.6, 5.6, 5.6, 5.5], "900 K": [5.3, 5.3, 5.3, 5.2]}, "highest_power_factor_over_relaxation_time_1e10_W_per_m_K2_s": {"300 K": 26, "600 K": 53, "900 K": 70}, "doping_at_that_power_factor_per_cm3": {"300 K": 1e+21, "600 K": 1e+21, "900 K": 1e+21}, "seebeck_coefficient_at_that_power_factor_microvolt_per_K": {"300 K": 149, "600 K": 216, "900 K": 258}, "gap_of_these_bands_eV": 2.98}, "structure": {"cell": {"a": 11.745, "b": 3.339, "c": 8.31, "beta": 134.86}, "sites": [["Sr", "2a", 0, 0, 0], ["Mg", "2a", 0.1823, 0, 0.5488], ["Mg", "2a", 0.6424, 0, 0.8178], ["Ga", "2a", 0.3727, 0, 0.1779], ["Ga", "2a", 0.8181, 0, 0.4563], ["N", "2a", 0.2605, 0, 0.8577], ["N", "2a", 0.4048, 0, 0.6373], ["N", "2a", 0.5976, 0, 0.3474], ["N", "2a", 0.785, 0, 0.1925]], "relaxed_in": "r²SCAN", "starting_structure": "a calculated one from the Materials Project"}, "ground_state": {"method": "r²SCAN", "program": "dft", "energy_above_hull_meV_per_atom": 0, "magnetic_order": "none"}, "notes_on_the_results": {"notes": ["The bands are r²SCAN's, corrected by a fit to HSE06's own levels at 52 k-points. Near the edges the fit misses a point that is left out of it by about 4 meV, on average.", "The bands have a gap of 2.98 eV, against a gap of 2.30 eV in r²SCAN with spin–orbit coupling.", "Within 0.3 eV of their top, the valence bands have maxima at Γ (one valley), at Γ (one valley, 0.03 eV lower), at Γ (one valley, 0.05 eV lower), at the zone-boundary point k = (1, 0, −0.5) (one valley, 0.22 eV lower) and further off at other points. Here k is in the reciprocal axes of the conventional cell. Valleys with a barrier of under 15 meV between them count as one.", "The highest power factor is sought among the dopings of 10¹⁷ to 10²¹ per cm³ that give the coefficient the carriers' own sign, and leave the Fermi level within 0.5 eV of the gap. At 300, 600 and 900 K it is still rising at one of those limits."]}, "run_times": {"this_property": ["r²SCAN+SOC single point with band energies, 6 runs (9 atoms, 81 k-points): from 12 s (bands at 18 k-points) to 27 s (bands at 94 k-points) on 16 vCPUs (Intel Xeon), summing to 1.8 min.", "Gaussian-process model of a hybrid's correction to the bands, 3 runs: 2 to 3 s each on 4 vCPUs (AMD EPYC), summing to 8 s.", "HSE06+SOC single point with band energies, 2 runs (9 atoms, 60 k-points, light settings): 90 s (bands at 14 k-points) and 3.6 min (bands at 18 k-points) on 16 vCPUs (Intel Xeon).", "BoltzTraP2, band interpolation and Boltzmann transport (9 atoms, 14 bands, 320 irreducible k-points): 13 s on 4 vCPUs (AMD EPYC).", "BoltzTraP2, band interpolation and search for valleys (9 atoms, 14 bands, 320 irreducible k-points): 10 s on 4 vCPUs (AMD EPYC).", "Together these used 1.9 vCPU-hours."]}}